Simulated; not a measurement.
{"formula": "MgPt12In3", "space_group": "P4/mmm", "property": "electric field gradients and quadrupole couplings", "method": {"name": "r²SCAN", "program": "dft", "known_error": "These runs use's own PAW data, which differ from the ground state's."}, "notes": ["The gradients are for atoms at rest. Vzz is the tensor's principal value of largest size. A coupling is the size of eQVzz/h, for the isotope's tabulated quadrupole moment Q (Stone, IAEA, INDC(NDS)-0833, 2021). A site's number counts its element's sites in the structure's order.", "Spin–orbit coupling is left out, which can move the gradients at and beside Pt and In. In our tests it moved some heavy elements' by next to nothing, and Bi's in Bi₂Se₃ by over half."], "caution": "Some of these results are doubtful; see the notes after them.", "structure": {"cell": {"a": 3.993, "c": 15.983}, "sites": [["Mg", "1a", 0, 0, 0], ["Pt", "1c", 0.5, 0.5, 0], ["Pt", "1d", 0.5, 0.5, 0.5], ["Pt", "2h", 0.5, 0.5, 0.2472], ["Pt", "4i", 0, 0.5, 0.1204], ["Pt", "4i", 0, 0.5, 0.3735], ["In", "1b", 0, 0, 0.5], ["In", "2g", 0, 0, 0.247]], "relaxed_in": "r²SCAN", "starting_structure": "a calculated one from the Alexandria database"}, "values": {"sites": {"Mg": {"Vzz_1e21_V_per_m2": -0.08, "asymmetry": 0.0, "isotope": "25Mg", "quadrupole_coupling_size_MHz": 0.388, "highest_NQR_line_MHz": 0.116}, "Pt1": {"Vzz_1e21_V_per_m2": -7.26, "asymmetry": 0.0, "Vzz_axis": "along c"}, "Pt2": {"Vzz_1e21_V_per_m2": -10.1, "asymmetry": 0.0, "Vzz_axis": "along c"}, "Pt3": {"Vzz_1e21_V_per_m2": -8.74, "asymmetry": 0.0, "Vzz_axis": "along c"}, "Pt4": {"Vzz_1e21_V_per_m2": -8.18, "asymmetry": 0.04, "Vzz_axis": "at right angles to c"}, "Pt5": {"Vzz_1e21_V_per_m2": -9.99, "asymmetry": 0.09, "Vzz_axis": "at right angles to c"}, "In1": {"Vzz_1e21_V_per_m2": null}, "In2": {"Vzz_1e21_V_per_m2": null}}}, "ground_state": {"method": "r²SCAN", "program": "dft", "energy_above_hull_meV_per_atom": 2, "magnetic_order": "none"}, "notes_on_the_results": {"notes": ["In 10²¹ V/m², Vzz comes out as +0.2 (asymmetry 0.00) at In1 and +0.46 (asymmetry 0.00) at In2. That isn't given as a value, since it changes much with the k-points.", "At Pt5, a coarser mesh of k-points changes the gradient by 5%.", "By Löwdin's projections in the DFT code, Pt2's d orbitals hold 9.02 electrons, and dxy + dx²−y² − (dxz + dyz)/2 − dz² is +0.06, with z along the axis of Vzz; Pt3's d orbitals hold 9.03 electrons, and dxy + dx²−y² − (dxz + dyz)/2 − dz² is +0.06, with z along the axis of Vzz; Pt5's d orbitals hold 9.02 electrons, and dxy + dx²−y² − (dxz + dyz)/2 − dz² is +0.06, with z along the axis of Vzz. These counts move charge from anions to cations, so they compare only between sites with like neighbours, and to about 0.03 electron. A positive imbalance makes Vzz more positive, but uneven p orbitals, which aren't counted, often outweigh it.", "The gradient at Pt1, Pt2, Pt3, Pt4 and Pt5 is what is left of large parts that cancel.", "At Mg, a coarser mesh of k-points may change the gradient by up to a quarter, or by 0.04 × 10²¹ V/m² where it is small.", "We haven't compared a gradient at Pt1, Pt2, Pt3, Pt4 and Pt5 with measurement, so the known error doesn't cover it."]}, "run_times": {"this_property": ["r²SCAN single point with electric field gradients (16 atoms, 726 k-points): 73 s on 4 vCPUs (Intel Xeon).", "r²SCAN single point with electric field gradients on a coarser k-mesh as a check (16 atoms, 324 k-points): 62 s on 4 vCPUs (Intel Xeon).", "r²SCAN single point (16 atoms, 864 k-points): 26 s on 16 vCPUs (AMD EPYC).", "Together these used 16 vCPU-minutes."]}}